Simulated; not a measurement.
{"material": "amorphous Al₅₅Na₂₇Zr₁₈ oxide", "family": "silicate glasses and oxynitrides", "design": {"base": "Al", "second": "Zr", "second_percent": 18, "third": "Na", "third_percent": 27, "fourth": null, "fourth_percent": 0, "nitrogen": 0}, "nominal_atomic_percent": {"Al": 23.71, "Na": 11.64, "O": 56.9, "Zr": 7.76}, "method": "One cell of this glass, which learned potentials quenched from the melt and DFT then relaxed. One cell's values scatter about the glass's. Springs kept the hot anions from pairing. So fast a quench leaves more disorder than a real glass has, and the composition may really crystallise or unmix. VASP then calculated the cells in r²SCAN+rVV10 at one k-point, without spin. A cell counts as relaxed if no force is over 0.15 eV/Å. A learned potential proposes how the ions follow a strain or a field, and directions in which it slides are pinned. That can leave one cell's modulus a fifth too high. The moduli are Voigt's averages, an upper bound. Neighbours are counted within 1.32 times the cation's usual distance to its three nearest anions, and their means are over the cations. The mean bond length averages each kind of bond's median. The formation energy is from the elements' crystals and molecules, whose runs had their own cutoff and k-meshes, with no correction. The electrons' responses are plain r²SCAN's. The spectrum is of independent electrons on a finer mesh, with the empty bands raised by HSE06's shift. Tauc's line is fitted where α is 30,000 to 200,000 per cm, and no gap is given where it ends well below the cells' lowest transitions. The index is at 633 nm, from ε∞ in a finite field, with that spectrum's dispersion.", "check_against_measurements": {"summary": "Against measurements on dense films and bulk glasses of oxides and oxynitrides, this method's mean error, and its root-mean-square error in a change, were: density 1% low and 5% (45 cases); Young's modulus 18% low and 21% (29 cases); index 1% high and 3% (34 cases); dielectric constant κ 3% low and 37% (76 cases); Tauc gap 13% low and 23% (31 cases, and 1 with no value). Over amorphous materials of all sorts, they were 1% high and 2% for 50 bond lengths, and 1% high and 13% for 53 coordination numbers. No formation energy or thermal conductivity was compared.", "properties": {"density": {"bar": "met", "least_change_taken_as_resolved": "12%"}, "Young's modulus": {"bar": "missed, with an error in a change of 21% (23% among films), against a bar of 11% and 64% for predicting no change", "least_change_taken_as_resolved": "26%"}, "refractive index": {"bar": "missed, with an error in a change of 4.1% among films, against a bar of 3.5% and 19% for predicting no change", "least_change_taken_as_resolved": "7%"}, "dielectric constant κ": {"bar": "missed, with an error in a change of 37% (45% among films), against a bar of 15% and 90% for predicting no change", "least_change_taken_as_resolved": "57%"}, "Tauc gap": {"bar": "missed, with an error in a change of 23%, against a bar of 9% and 39% for predicting no change", "least_change_taken_as_resolved": "26%"}, "mean bond length": {"bar": "missed, with an error in a change of 2.7% among films, against a bar of 2% and 22% for predicting no change", "least_change_taken_as_resolved": "4%"}, "mean coordination number": {"bar": "missed, with an error in a change of 13% (15% among films), against a bar of 10% and 69% for predicting no change", "least_change_taken_as_resolved": "17%"}}}, "atoms_in_the_cell": {"Al": 24, "Na": 12, "O": 58, "Zr": 8}, "density_g_per_cm3": 3.235, "youngs_modulus_gpa": 88.916, "mean_coordination": 4.705, "mean_bond_length_angstrom": 2.031, "formation_energy_ev_per_atom": -3.099, "static_dielectric_constant": 8.759, "refractive_index": 1.694, "tauc_gap_ev": 5.762, "bulk_modulus_gpa": 65.443, "shear_modulus_gpa": 34.908, "electronic_dielectric_constant": 2.811, "hse06_gap_between_levels_at_gamma_ev": 4.866, "failures": [], "structure_from_the_learned_potential": {"cubic_cell_side_angstrom": 10.99, "positions_angstrom": {"Al": [[9.457, 5.459, 10.634], [6.691, 7.146, 9.729], [4.659, 4.917, 8.464], [6.565, 6.275, 4.279], [7.121, 1.146, 0.643], [10.021, 10.172, 6.814], [7.733, 9.346, 0.721], [4.193, 0.713, 10.942], [2.101, 9.035, 0.398], [8.652, 1.976, 6.632], [3.666, 6.291, 10.498], [3.657, 10.903, 8.087], [2.798, 1.902, 3.25], [7.184, 3.957, 10.512], [1.306, 1.003, 0.507], [10.393, 9.774, 10.272], [4.502, 3.629, 0.916], [5.093, 1.184, 5.286], [1.165, 3.998, 4.346], [5.346, 10.96, 2.815], [7.978, 1.007, 3.721], [10.422, 7.817, 1.67], [4.48, 4.369, 5.655], [8.075, 7.732, 6.821]], "Na": [[6.306, 3.39, 3.293], [1.174, 1.59, 6.592], [7.257, 10.301, 8.654], [9.894, 2.594, 1.534], [7.375, 4.975, 7.327], [10.94, 7.356, 5.176], [7.882, 5.695, 1.823], [0.032, 0.965, 3.882], [10.132, 2.23, 9.505], [2.4, 9.224, 3.477], [1.032, 4.798, 0.734], [4.863, 7.758, 7.195]], "O": [[5.2, 5.23, 4.211], [5.357, 2.869, 5.464], [3.752, 5.278, 0.942], [2.854, 4.645, 5.012], [5.427, 0.809, 1.231], [3.822, 3.196, 2.499], [4.245, 9.707, 2.327], [1.46, 4.988, 2.887], [5.024, 5.517, 6.87], [3.456, 7.896, 0.204], [4.044, 0.797, 3.871], [6.872, 2.166, 10.254], [7.817, 10.778, 10.796], [0.105, 5.006, 5.391], [10.503, 3.259, 3.588], [3.719, 7.272, 3.024], [7.116, 7.979, 8.256], [7.763, 5.871, 10.257], [1.62, 1.155, 2.202], [10.792, 0.328, 10.943], [7.304, 1.442, 7.557], [0.872, 3.511, 7.865], [3.145, 9.244, 7.905], [10.112, 9.627, 8.511], [9.163, 6.384, 6.847], [6.181, 4.104, 0.982], [7.87, 5.142, 4.024], [4.086, 3.241, 7.912], [4.724, 0.523, 6.845], [3.989, 2.472, 10.65], [5.088, 6.468, 9.464], [1.784, 2.34, 4.596], [10.666, 5.544, 9.446], [3.033, 5.08, 9.379], [2.677, 10.784, 0.173], [6.966, 7.55, 5.42], [9.572, 7.947, 3.254], [9.18, 3.647, 6.912], [9.424, 8.806, 0.499], [6.64, 7.309, 2.869], [8.729, 9.213, 6.086], [1.217, 2.619, 10.757], [8.281, 2.251, 4.914], [10.082, 6.201, 1.093], [6.507, 8.215, 0.128], [0.97, 8.859, 10.046], [1.086, 6.879, 7.333], [4.893, 0.245, 9.388], [9.985, 0.895, 6.749], [9.085, 10.674, 3.815], [1.032, 8.574, 1.729], [2.372, 1.049, 8.45], [6.921, 9.74, 2.288], [7.835, 1.71, 2.141], [6.2, 4.09, 8.972], [6.397, 0.34, 4.274], [0.584, 9.56, 6.256], [8.943, 3.784, 10.891]], "Zr": [[10.84, 5.259, 7.523], [8.081, 8.952, 3.967], [3.363, 5.332, 3.102], [9.321, 4.12, 4.844], [2.323, 2.991, 9.084], [5.065, 8.069, 1.797], [1.229, 8.689, 7.969], [5.706, 2.061, 8.51]]}}, "structure_relaxed_by_dft": {"cubic_cell_side_angstrom": 10.983, "positions_angstrom": {"Al": [[9.447, 5.454, 10.629], [6.683, 7.144, 9.727], [4.659, 4.914, 8.458], [6.549, 6.275, 4.271], [7.121, 1.147, 0.641], [10.008, 10.173, 6.811], [7.725, 9.338, 0.726], [4.193, 0.715, 10.94], [2.099, 9.036, 0.395], [8.651, 1.986, 6.629], [3.656, 6.288, 10.486], [3.667, 10.89, 8.083], [2.799, 1.895, 3.251], [7.183, 3.951, 10.504], [1.305, 1.007, 0.504], [10.372, 9.774, 10.267], [4.503, 3.626, 0.92], [5.092, 1.182, 5.279], [1.172, 3.994, 4.358], [5.351, 10.946, 2.809], [7.983, 1.009, 3.721], [10.417, 7.81, 1.675], [4.473, 4.37, 5.65], [8.064, 7.736, 6.82]], "Na": [[6.308, 3.383, 3.297], [1.172, 1.569, 6.585], [7.249, 10.302, 8.637], [9.905, 2.549, 1.522], [7.373, 4.985, 7.321], [10.951, 7.342, 5.164], [7.876, 5.68, 1.826], [0.037, 0.956, 3.882], [10.135, 2.247, 9.487], [2.378, 9.231, 3.478], [0.994, 4.78, 0.738], [4.87, 7.749, 7.199]], "O": [[5.185, 5.226, 4.199], [5.346, 2.869, 5.449], [3.771, 5.286, 0.943], [2.844, 4.649, 5.016], [5.428, 0.812, 1.23], [3.821, 3.189, 2.499], [4.238, 9.704, 2.317], [1.456, 4.98, 2.892], [5.033, 5.512, 6.862], [3.445, 7.893, 0.194], [4.044, 0.787, 3.868], [6.868, 2.165, 10.245], [7.806, 10.767, 10.785], [0.104, 5.002, 5.392], [10.498, 3.241, 3.59], [3.705, 7.277, 3.039], [7.104, 7.978, 8.255], [7.752, 5.861, 10.247], [1.617, 1.16, 2.199], [10.784, 0.336, 10.932], [7.305, 1.446, 7.553], [0.865, 3.494, 7.85], [3.156, 9.232, 7.894], [10.089, 9.628, 8.509], [9.161, 6.392, 6.845], [6.184, 4.097, 0.986], [7.85, 5.136, 4.018], [4.086, 3.24, 7.899], [4.731, 0.52, 6.84], [3.989, 2.473, 10.645], [5.085, 6.457, 9.462], [1.794, 2.338, 4.602], [10.667, 5.527, 9.45], [3.03, 5.07, 9.37], [2.675, 10.781, 0.169], [6.963, 7.545, 5.416], [9.572, 7.937, 3.262], [9.174, 3.657, 6.91], [9.417, 8.803, 0.508], [6.631, 7.306, 2.863], [8.71, 9.217, 6.088], [1.221, 2.625, 10.748], [8.274, 2.254, 4.913], [10.067, 6.193, 1.1], [6.502, 8.202, 0.136], [0.962, 8.865, 10.038], [1.095, 6.874, 7.327], [4.895, 0.244, 9.388], [9.984, 0.904, 6.738], [9.088, 10.669, 3.823], [1.031, 8.573, 1.724], [2.382, 1.043, 8.445], [6.917, 9.742, 2.293], [7.836, 1.708, 2.139], [6.196, 4.086, 8.967], [6.397, 0.35, 4.27], [0.576, 9.551, 6.253], [8.941, 3.776, 10.886]], "Zr": [[10.836, 5.255, 7.518], [8.079, 8.945, 3.973], [3.356, 5.332, 3.096], [9.315, 4.123, 4.831], [2.319, 2.993, 9.07], [5.047, 8.059, 1.792], [1.233, 8.689, 7.963], [5.703, 2.061, 8.501]]}}, "run_times": ["melt and quench on the learned potential PET-MAD-S 1.6 (with VASP's single points, to correct its pressure), 6 runs (102 to 103 atoms): 2,884 to 7,005 s each on 4 vCPUs (AMD EPYC, Intel Xeon).", "r²SCAN+rVV10 relaxation in VASP, 6 runs (102 to 103 atoms): 680 to 1,694 s each on 16 vCPUs (AMD EPYC, Intel Xeon).", "r²SCAN response to a field in VASP, 4 runs (102 atoms): 1,024 to 1,764 s each on 16 vCPUs (AMD EPYC, Intel Xeon).", "r²SCAN+rVV10 force constants in VASP, 4 runs (102 atoms): 779 to 1,312 s each on 16 vCPUs (AMD EPYC, Intel Xeon).", "r²SCAN+rVV10 elastic constants in VASP, 6 runs (102 to 103 atoms): 1,297 to 2,092 s each on 16 vCPUs (AMD EPYC, Intel Xeon).", "HSE06 levels in VASP, 4 runs (102 atoms): 119 to 233 s each on 16 vCPUs (Intel Xeon).", "r²SCAN optical spectrum in VASP, 4 runs (102 atoms): 456 to 667 s each on 16 vCPUs (AMD EPYC, Intel Xeon)."]}